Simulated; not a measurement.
{"formula": "CsCuSb2Cl8", "space_group": "P-1", "property": "Mössbauer parameters", "of": {"nucleus": "121Sb"}, "method": {"name": "r²SCAN+rVV10", "program": "dft", "known_error": "In our tests its isomer shifts missed 16 measured ones by 0.5 mm/s on average, and its quadrupole couplings missed 83 measured ones of various elements, three of them Sb's, by 10% in the median."}, "notes": ["The parameters are for atoms at rest. Velocities are for the γ ray of 37.13 keV. The coupling is eQVzz, for the ground level's tabulated quadrupole moment Q of −543 mb (Stone, IAEA, INDC(NDS)-0833, 2021).", "The isomer shift is against InSb, from the density at the nucleus by a straight line that is fitted to the measured shifts of 16 sites. In our tests that line put InSb itself at +0.47 mm/s, and not at zero. How well it ranks similar crystals hasn't been tested.", "Spin–orbit coupling is left out, which can move the gradients at and beside Sb. In our tests it moved some heavy elements' by next to nothing, and Bi's in Bi₂Se₃ by over half.", "The remaining notes are on the crystal's structure and ground state.", "r²SCAN binds monovalent Cu in halides too weakly against divalent Cu and the metal, by 0.3 to 0.5 eV for each Cu atom in our tests against measurement. So it makes the real CuCl, CuBr and CuI unstable, and halides with less Cu too stable.", "r²SCAN+rVV10 puts Cu's and Ag's filled d levels too high, so such a compound's gap is typically 1 to 2 eV too narrow, and can close."], "caution": "The crystal's structure or ground state is in some doubt; see the notes after the results.", "structure": {"cell": {"a": 5.636, "b": 8.152, "c": 8.542, "alpha": 74.72, "beta": 85.91, "gamma": 70.07}, "sites": [["Cs", "1a", 0, 0, 0], ["Cu", "1f", 0.5, 0, 0.5], ["Sb", "2i", 0.2905, 0.4524, 0.6891], ["Cl", "2i", 0.1208, 0.772, 0.6771], ["Cl", "2i", 0.1282, 0.5753, 0.3052], ["Cl", "2i", 0.3355, 0.3541, 0.9755], ["Cl", "2i", 0.4806, 0.0693, 0.723]], "relaxed_in": "r²SCAN+rVV10", "starting_structure": "a calculated one from the Alexandria database"}, "values": {"sites": {"Sb": {"isomer_shift_mm_per_s": -6.4, "quadrupole_coupling_mm_per_s": 9.58, "Vzz_1e21_V_per_m2": -21.8, "asymmetry": 0.52, "Vzz_axis": "at 43° to its shortest bond (to Cl)"}}}, "ground_state": {"method": "r²SCAN+rVV10", "program": "dft", "energy_above_hull_meV_per_atom": 43, "magnetic_order": "none"}, "notes_on_the_results": {"notes": ["By Löwdin's projections, Sb's valence shell holds 1.84 s and 2.09 p electrons, of which the p orbital along the axis of Vzz holds 0.82 electrons, and the two across it 0.63 each on average. These counts move charge from anions to cations, so they compare only between sites with like neighbours, and to about 0.03 electron. In our tests an imbalance of under 0.2 electron followed the gradient poorly. In a few test crystals an s electron was worth about −19 mm/s of shift, and a p electron +1.", "The remaining notes are on the crystal's structure and ground state.", "The crystal's relaxation moved far from the starting structure."]}, "run_times": {"this_property": ["r²SCAN+rVV10 single point with electric field gradients (12 atoms, 112 k-points): 16 s on 16 vCPUs (Intel Xeon).", "r²SCAN+rVV10 single point (12 atoms, 112 k-points): 17 s on 16 vCPUs (Intel Xeon).", "Together these used 8.8 vCPU-minutes."]}}